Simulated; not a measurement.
{"formula": "CeNi5B2", "space_group": "Immm", "property": "Bader charges", "method": {"name": "r²SCAN, with Bader's analysis of the density", "program": "our DFT code", "known_error": "In our tests on over 100 crystals, our DFT code's and VASP's mean charges of an element differed by 0.01 e in the median, and by about 0.3 e at most, in perchlorates, where our DFT code's match a calculation with all the electrons."}, "notes": ["A Bader charge is not an oxidation state: in a salt it's usually smaller, and in an alloy it also counts how the atoms share the space.", "Our own script averages the atoms' charges, and gives any maximum of the density on a bond between two like atoms of a non-metal or metalloid to those atoms.", "Electrons between the atoms, as in an electride, count as an atom's unless the density has a maximum there.", "The remaining notes are on the crystal's structure and ground state.", "r²SCAN leaves the 4f electron of trivalent Ce at the Fermi level, which can make an insulator a metal. A partly filled 4f shell has several states in r²SCAN, and a calculation can end in one that is up to 0.1 eV per atom above the lowest."], "structure": {"cell": {"a": 3.448, "b": 6.136, "c": 8.461}, "sites": [["Ce", "2a", 0, 0, 0], ["Ni", "2d", 0.5, 0, 0.5], ["Ni", "8l", 0, 0.1914, 0.3413], ["B", "4j", 0.5, 0, 0.2644]], "relaxed_in": "r²SCAN", "starting_structure": "a calculated one from the Alexandria database"}, "values": {"mean_charges_e": {"Ce": 1.47, "Ni": -0.13, "B": -0.42}, "mean_basin_volumes_Å3": {"Ce": 17.2, "Ni": 11.1, "B": 8.4}}, "ground_state": {"method": "r²SCAN", "program": "our DFT code", "energy_above_hull_meV_per_atom": 39, "magnetic_order": "none"}, "run_times": {"this_property": ["Our DFT code, r²SCAN single point with Bader charges (8 atoms, 1,152 k-points): 82 s on 4 vCPUs (Intel Xeon)."]}}